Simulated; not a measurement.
{"step": "CHCHC* → CHC* + CH*", "face": "θ-CuAl₂(101)", "about": "Part of a network of reactions for the thermal atomic layer deposition of CuAl2 on itself. The slab was cut from the crystal at rev-vdW-DF2's lattice (a = 6.044, c = 4.870 Å), and is 6.3 Å thick, with its lowest 42% of atoms held and Al and Cu outermost. In rev-vdW-DF2 its surface energy is 20% above that of the lowest face that was tried, (001), at chemical potentials midway between those of the film's equilibria with its two neighbouring solids. In rev-vdW-DF2's tests of this slab with Cl, CO and an adatom, a finer k-mesh than the energies' moved an energy of adsorption by up to 0.03 eV (2.5%), a wider cell (where the site was the same) by 0.01 eV (1.1%), and more held layers by 0.11 eV (10.4%), where the percentages are of those energies' mean size. By rev-vdW-DF2's static energies this ending would take up more Al even at the film's Al-poor limit, so a lone fragment here binds to a face that would probably be partly covered. The film is taken to be this form of the crystal, though it may grow in another, or be amorphous.", "method": "Plane-wave PAW DFT in our DFT code. rev-vdW-DF2 made the structures and vibrations, from starts that learned potentials proposed, and r²SCAN+rVV10, optB88-vdW and RPBE are single points on those structures. optB88-vdW is close kin to rev-vdW-DF2, so their agreement shows little, and RPBE has no dispersion, so it binds large fragments too weakly. A star marks what is adsorbed. Each fragment is alone in its cell on a clean face, where a film that grows is crowded and rough. Energies are electronic, with no zero-point energy unless they say so. The slab is Al48Cu24, with its lowest 30 atoms held, in a cell of 1.41 nm² by 22.5 Å, with a dipole correction. Its k-mesh is 2×2 shifted for structures and 3×3 shifted for energies, which are extrapolated from a Gaussian smearing of 0.2 eV. Each energy had a search for lower electronic states. rev-vdW-DF2's also tested for a magnet, and the other methods have spin only where it found one. Wavenumbers are with the slab held still, so by the reduced mass the stretch of a bond to one of its atoms is too low, by up to about half where that atom is much the lighter. Reactants and products are each at their lowest found, and apart, from runs that aren't among those timed here. Atoms count as bonded within 1.22 times the sum of their covalent radii plus 0.1 Å, and hollows of different stacking aren't told apart.", "search": "The learned potential PET-MAD began 18 scans and 40 guesses with the bonds half made, and refined the lowest, which it also tried at 24 other places. Another learned potential climbed from 32 copies of the lowest tops. DFT tried 3 of the lowest paths, and a lower one may exist. Moves between sites and conformers are taken to be faster than the step. One calculator jumped between all these structures, which is the likely cause of any warning on its trajectory's energy.", "known_errors": ["Against 15 barriers of small molecules on Ru, Rh, Ir and NiAl, derived from measurements (three are those of functionals that match molecular beams, one of them RPBE), the mean absolute error was 0.41 eV (46% of the mean size) in rev-vdW-DF2, 0.50 (55%) in r²SCAN+rVV10, 0.35 (39%) in optB88-vdW and 0.16 (18%) in RPBE. On average rev-vdW-DF2 put the 7 from the gas 0.56 eV (77%) too low, the 5 splittings on the surface 0.29 eV (31%) too low and the 3 recombinations 0.28 eV (22%) too high. In rev-vdW-DF2, 29 differences between them of over 0.2 eV (0.87 on average) were 58% off, and 86% had the right sign. So rev-vdW-DF2 missed our pass mark (0.2 eV and 25%, with differences under 50% off and 85% right in sign). RPBE met it. Trends between faces are barely tested. No measured case had a halogen, a precursor or a large ligand, or was on Mo or a silicide.", "A random 162 steps were searched again on PET-MAD alone, about three times as hard and from another seed. In rev-vdW-DF2 its top was over 0.1 eV lower (about 14% of a typical barrier) in 24, and that much higher in 11. Only 10 of the lower ones were converged saddles that lead to the products, and those were at most 0.5 eV lower.", "As a test of the program alone, VASP made r²SCAN+rVV10 single points on the same structures for 1099 steps of smaller fragments without spin. Its barriers differed from our DFT code's by a mean 0.004 eV (0.6% of their mean size), and by at most 0.03."], "outcome": "The top is a saddle that was converged on DFT's forces, with a negative curvature along its mode. DFT relaxations from its two sides gave the structures before and after it. Those could stop at 0.05 eV/Å, so either may be a shelf and no true minimum.", "top_above_the_reactants_eV": {"rev-vdW-DF2": 1.5, "r²SCAN+rVV10": 1.5, "optB88-vdW": 1.52, "RPBE": 1.56, "range": "0.06 eV, 4% of their mean size (0.02 eV without RPBE)"}, "reaction_energy_eV": {"rev-vdW-DF2": 0.99, "r²SCAN+rVV10": 0.88, "optB88-vdW": 0.96, "RPBE": 1.13, "range": "0.25 eV, 25% of their mean size (0.11 eV without RPBE)", "signs": "agree"}, "rates": {"about": "By transition-state theory, at kT/h over the highest in free energy of the top and the two sides, with no tunnelling, diffusion or count of equivalent paths. Where two fragments meet, a constant is per site, and is to be multiplied by both coverages. The adsorbate's atoms vibrate harmonically on a rigid slab, with imaginary modes and those under 50 cm⁻¹ raised to that, which understates the entropy of what is loosely bound.", "°C": [200, 300, 400], "forward": {"rev-vdW-DF2_zero_point_change_to_the_top_eV": -0.1, "rev-vdW-DF2_prefactor_over_the_top_at_300_°C_per_s": "6.6e+12", "log10_rate_constant_per_s": {"rev-vdW-DF2": [-2.2, 0.5, 2.4], "r²SCAN+rVV10": [-2.2, 0.5, 2.4], "optB88-vdW": [-2.4, 0.3, 2.2], "RPBE": [-2.8, 0.0, 1.9], "range": [0.6, 0.5, 0.5], "range_without_RPBE": [0.2, 0.2, 0.2]}}, "backward": {"rev-vdW-DF2_zero_point_change_to_the_top_eV": 0.0, "rev-vdW-DF2_prefactor_over_the_top_at_300_°C_per_s": "5.2e+12", "log10_rate_constant_per_s": {"rev-vdW-DF2": [7.2, 8.2, 8.9], "r²SCAN+rVV10": [6.0, 7.2, 8.0], "optB88-vdW": [6.7, 7.8, 8.5], "RPBE": [8.1, 9.0, 9.5], "range": [2.1, 1.8, 1.5], "range_without_RPBE": [1.2, 1.0, 0.9]}}}, "in_rev-vdW-DF2": {"apart": {"CHCHC*": "C to 3 Al; C to 1 Cu; C to 1 Al and 1 Cu", "CH*": "C to 3 Al and 1 Cu", "CHC*": "C to 3 Al; C to 2 Al and 1 Cu"}, "along_the_path": {"before": {"eV_against_the_top_on_the_structures_mesh": -1.17, "parting_C2–C4_Å": 1.42, "bonded": "C to 4 Al; C to 1 Al; C to 1 Al and 1 Cu"}, "top": {"eV_against_the_top_on_the_structures_mesh": 0.0, "parting_C2–C4_Å": 2.14, "bonded": "C to 4 Al; C to 1 Al and 1 Cu; C to 2 Al and 1 Cu"}, "after": {"eV_against_the_top_on_the_structures_mesh": -0.32, "parting_C2–C4_Å": 2.96, "bonded": "C to 3 Al; C to 1 Al and 1 Cu; C to 2 Al and 1 Cu"}}, "at_the_top": {"bonds_to_the_slab_Å": {"C1–Al(s)": [2.05, 2.06, 2.07, 2.46], "C2–Cu(s)": [2.03], "C2–Al(s)": [2.12], "C4–Cu(s)": [1.96], "C4–Al(s)": [1.99, 2.06]}, "own_bonds_Å": {"C1–C2": 1.45, "C2–H3": 1.09, "C4–H5": 1.1}, "bader_charge_e": -3.79, "bader_charges_e": {"C1": -1.84, "C2": -0.59, "H3": 0.05, "C4": -1.46, "H5": 0.05}, "work_function_eV": {"clean": 4.6, "with_it": 4.37}, "d_band_centre_of_the_bonded_atoms_when_clean_eV": -3.3, "largest_move_of_a_slab_atom_Å": 0.61, "wavenumbers_cm-1": "282i 315 337 399 453 463 510 527 727 808 851 1033 1078 3009 3020", "structure_Å": "C1 0.00 0.00 -0.02; C2 1.16 0.12 0.85; H3 1.06 0.09 1.94; C4 2.43 -1.60 0.81; H5 2.43 -1.69 1.90; Al(s) 0.61 -0.17 -1.96; Al(s) -1.45 1.42 -0.35; Al(s) -1.30 -1.61 -0.05; Al(s) 1.36 2.04 -0.02; Cu(s) 2.90 0.02 -0.18; Al(s) 1.58 -2.91 -0.42; Al(s) 4.24 -2.17 0.00"}}, "run_times": ["a search for a fragment's poses with the learned potential PET-MAD (77 atoms): 372 s on 16 vCPUs (AMD EPYC).", "a search for a step's saddles with the learned potential PET-MAD (77 atoms): 1,088 s on 16 vCPUs (Intel Xeon).", "rev-vdW-DF2 search for a saddle and its ends in our DFT code, with the learned potential PET-MAD choosing the steps, 2 runs (77 atoms): 281 to 1,224 s each on 16 vCPUs (AMD EPYC, Intel Xeon).", "rev-vdW-DF2 relaxation of a slab in our DFT code (72 atoms): 53 s on 16 vCPUs (Intel Xeon).", "rev-vdW-DF2 single point on a slab in our DFT code, with a search for lower electronic states, 3 runs (72 to 77 atoms): 18 to 624 s each on 16 vCPUs (AMD EPYC, Intel Xeon).", "r²SCAN+rVV10 single point on a slab in our DFT code, with a search for lower electronic states, 2 runs (72 to 77 atoms): 152 to 191 s each on 16 vCPUs (Intel Xeon).", "optB88-vdW single point on a slab in our DFT code, with a search for lower electronic states, 2 runs (72 to 77 atoms): 28 to 47 s each on 16 vCPUs (AMD EPYC).", "RPBE single point on a slab in our DFT code, with a search for lower electronic states, 2 runs (72 to 77 atoms): 21 to 33 s each on 16 vCPUs (AMD EPYC).", "searches for saddles and their ends with a learned potential, and not DFT (77 atoms): 23 s on one shared H100.", "rev-vdW-DF2 force constants of an adsorbate by finite differences in our DFT code (77 atoms): 672 s on 16 vCPUs (Intel Xeon)."]}